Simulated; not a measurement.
{"formula": "KLi2MoF6", "space_group": "C2", "property": "effective masses", "method": {"name": "r²SCAN+U without spin–orbit coupling or phonons, as the bare bands' conductivity masses, averaged over each edge's carriers at 300 K", "program": "The DFT code and BoltzTraP2 26.3.1"}, "notes": ["A carrier's mass is the harmonic mean over directions.", "The distance to the next band is the least at one k-point, among the states within 0.1 eV of the edge.", "A density-of-states mass is that of one band with both spins which would hold as many carriers.", "The moments are held in their order, which a real crystal may have lost at 300 K. Another order, even of nearly the same energy, can halve or double a heavy mass.", "Values are capped at 50 mₑ. A heavier mass is only rough, and the interpolation's noise can make it far too light.", "These masses can depend strongly on the U, and with the same U two codes differed by a quarter in one of our tests. Real carriers in such a crystal may hop as small polarons, which are left out.", "Coordinates of k are in the reciprocal axes of the conventional cell.", "The remaining notes are on the crystal's structure and ground state.", "The gap in r²SCAN+U may be too narrow, but a U on Mo or W can also open a gap in a crystal that is really a metal.", "r²SCAN+U can choose the wrong magnetic order, or give one to a crystal that really has none."], "caution": "Some of these results are doubtful; see the notes after them.", "values": {"electron_mass_mₑ": 0.65, "electron_masses_by_direction_mₑ": {"at 2° from [10−1]": 0.64, "at 21° from the normal to the ab plane": 0.65, "along b": 0.66}, "electron_density_of_states_mass_mₑ": 0.41, "effective_density_of_conduction_states_at_300_K_per_cm3": 6.5e+18, "conduction_bottom_at": "Γ", "distance_to_the_next_conduction_band_of_its_spin_eV": 0.66, "distance_to_the_conduction_bottom_of_the_other_spin_eV": 0.23, "hole_mass_mₑ": 22, "hole_masses_by_direction_mₑ": {"along c": 8.4, "along b": "over 50", "normal to the bc plane": "over 50"}, "hole_density_of_states_mass_mₑ": 21, "effective_density_of_valence_states_at_300_K_per_cm3": 2.4e+21, "valence_top_at": "zone-boundary point k = (0.5, 0.5, −0.5)", "distance_to_the_next_valence_band_of_its_spin_eV": 0.01, "distance_to_the_valence_top_of_the_other_spin_eV": "over 3"}, "structure": {"cell": {"a": 9.486, "b": 6.754, "c": 5.901, "beta": 128.4}, "sites": [["K", "2a", 0, 0, 0], ["Li", "4c", 0.1806, 0.1623, 0.694], ["Mo", "2b", 0, 0.6631, 0.5], ["F", "2b", 0, 0.3575, 0.5], ["F", "2b", 0, 0.9715, 0.5], ["F", "4c", 0.1699, 0.6782, 0.3941], ["F", "4c", 0.2227, 0.6695, 0.9297]], "relaxed_in": "r²SCAN+U (U = 2.7 eV on Mo)", "starting_structure": "a calculated one from the Alexandria database"}, "ground_state": {"method": "r²SCAN+U", "program": "dft", "energy_above_hull_meV_per_atom": 32, "magnetic_order": "ferromagnetic", "kind_of_order_is_decided_in_this_method": false}, "notes_on_the_results": {"notes": ["Holes, whose edge lies at the zone-boundary point k = (0.5, 0.5, −0.5): 8.42 mₑ along c, 84 along b and 170 normal to the bc plane, with a harmonic mean of 22.0. Their density-of-states mass, that of one band with both spins which would hold as many carriers as all their valleys do, is 20.7 mₑ. At the edge's own wavevector, the next band of its spin lies 0.14 eV lower. Among the states within 0.1 eV of the edge, that vertical distance falls to about 0.01 eV. The other spin's edge lies about 3.15 eV lower.", "The remaining notes are on the crystal's structure and ground state.", "The crystal's relaxation began in space group P1 with 10 atoms in the primitive cell, and ended within 0.03 Å of the higher symmetry of space group C2.", "The magnetic order is undecided, since the lowest states are too close to rank with confidence."], "on_the_method": {"known_error": "We have no test on magnets or on bands as narrow as its holes', whose masses depend strongly on the functional and the U, and whose real carriers often hop as small polarons."}}, "run_times": {"this_property": ["r²SCAN+U single point with band energies, 5 runs (10 atoms, 7×7×7 k-mesh, spin-polarised): from 41 s (bands at 261 k-points) to 78 s (bands at 320 k-points) on 16 vCPUs (Intel Xeon), summing to 5.2 min.", "BoltzTraP2, band interpolation and Boltzmann transport (10 atoms, 5 bands, 699 irreducible k-points): 14 s on 4 vCPUs (Intel Xeon).", "Together these used 84 vCPU-minutes."]}}